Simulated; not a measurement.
{"formula": "VOF", "space_group": "Pmn2_1", "property": "magnetocrystalline anisotropy and orbital moments", "method": {"name": "r²SCAN with spin–orbit coupling, in the projected form, by second variation, without the spins' canting", "program": "dft", "known_error": "Our tests hardly cover such a crystal, and so don't give its error. r²SCAN has no unique form for spins that can tilt. On 60 random magnets with small cells, in the DFT code but with older PAW data and coarser k-meshes, the spin–orbit part in its multicollinear form, which we trust less, differed from the projected form's by a median of 21%, and had the other sign for 6."}, "notes": ["The anisotropy is for 0 K, and includes the dipolar energy. We haven't tested the orbital moments against measurements.", "An element's sites are numbered as they come in the structure.", "The remaining notes are on the crystal's structure and ground state.", "In our tests on oxides, the gap in r²SCAN with a U missed measured ones by 0.5 eV on average, and was about as often too wide as too narrow.", "r²SCAN+U can choose the wrong magnetic order, or give one to a crystal that really has none."], "caution": "Some of these results are doubtful; see the notes after them.", "values": {"anisotropy_constant_MJ_per_m3": 0.13, "anisotropy_energy_meV_per_magnetic_atom": 0.027, "easy_axis": "a", "hard_axis": "c", "direction_is_clear_of_the_known_error": false, "spin_magnetisation_T": 0.71, "orbital_moments_μB": {"spins along a": {"V1": -0.032, "V2": -0.026}, "spins along b": {"V1": -0.029, "V2": -0.027}}}, "structure": {"cell": {"a": 9.236, "b": 4.639, "c": 4.62}, "sites": [["V", "2a", 0, 0.2274, 0], ["V", "4b", 0.1673, 0.7199, 0.4295], ["O", "2a", 0, 0.926, 0.2683], ["O", "4b", 0.1674, 0.4322, 0.1459], ["F", "2a", 0, 0.5164, 0.6496], ["F", "4b", 0.166, 0.0423, 0.7502]], "relaxed_in": "r²SCAN+U (U = 1 eV on V)", "starting_structure": "a calculated one from the Materials Project"}, "ground_state": {"method": "r²SCAN+U", "program": "dft", "energy_above_hull_meV_per_atom": 8, "magnetic_order": "ferromagnetic"}, "notes_on_the_results": {"notes": ["These values may be far off, even in sign, since it is an insulator whose V has 2 of one spin's d orbitals, and none of the other's, over 80% full.", "Spin–orbit coupling is added to the collinear state by second variation. In r²SCAN the spin moments within atomic spheres are V1 1.47, V2 1.54, O1 −0.06, O2 −0.06 μB. This calculation leaves out the U, so its moments and gap differ from the ground state's. Without spin–orbit coupling, and on a rough k-mesh, the gap is about 0.2 eV.", "The easiest direction comes out as a. Spins along b cost 0.0271 meV per magnetic atom more, and along c, the hardest, 0.0331. The barrier between the first two is K = 0.132 MJ/m³. K is less than semilocal functionals usually miss by in an insulator, so which direction is easier isn't settled.", "In meV per magnetic atom, the energy along b less that along a is made of +0.0186 from spin–orbit coupling in second variation and +0.0085 from the dipolar fields between the atoms (without a sample's shape). Half the change in each element's spin–orbit energy is V +0.0188, O −0.0001, F −0.0002. That splits what two elements cause together equally between them, and would add up to the first part if second order were exact.", "Orbital moments are means over a site's atoms, projected on orthogonalised (Löwdin) atomic orbitals, in second variation, and positive where parallel to the atom's spin.", "The anisotropy field 2|K|/M would be 0.47 T and the hardness 0.58, but no field, magnetic hardness or energy product is given as a value, since K's sign isn't settled.", "The dipolar part is summed over the spin density of the run without spin–orbit coupling. It leaves out each atom's field on itself, taking an atom to be all the points that lie nearest to it. With touching spheres as the atoms, it would be +0.0075 meV per magnetic atom, in place of +0.0085.", "In its projected form, r²SCAN sees the spin density only along the direction that is being tested, so a tilt of the spins away from that direction has no exchange field. Symmetry lets the spins cant when they lie along some of these directions. The projected form leaves out the energy of that canting, which can exceed the whole anisotropy, and reverse its sign. Second variation in the multicollinear form, which includes canting but can also give an ion a false anisotropy, above all one of spin ½, would make the whole energy along b less that along a +0.0170 meV per magnetic atom, in place of +0.0271.", "The finest k-mesh has 512 points, with a smearing of 0.05 eV. The directions are compared by their free energies at that smearing. The PAW data and the cutoff, of 627 eV, are the defaults of the DFT code.", "The remaining notes are on the crystal's structure and ground state.", "The crystal lies 8 meV per atom above another structure of this formula, one from our own calculations in space group Pmn2_1 too but with its atoms arranged differently."]}, "run_times": {"this_property": ["r²SCAN single point (18 atoms, 64 k-points, spin-polarised): 48 s on 4 vCPUs (Intel Xeon).", "NumPy and SciPy, dipolar sum over the spin density: 14 s on 4 vCPUs (Intel Xeon).", "r²SCAN single point with force-theorem magnetic anisotropy, continued from the converged state, 3 runs (18 atoms, 64 k-points, spin-polarised): from 1.7 min to 6.2 min (512-point k-mesh for the non-self-consistent bands) on 4 vCPUs (Intel Xeon), summing to 12 min.", "Together these used 53 vCPU-minutes."]}}